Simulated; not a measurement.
{"formula": "Fe2VGa", "space_group": "Fm-3m", "property": "Bader charges", "method": {"name": "r²SCAN, with Bader's analysis of the density", "program": "our DFT code", "known_error": "In our tests on over 100 crystals, our DFT code's and VASP's mean charges of an element differed by 0.01 e in the median, and by about 0.3 e at most, in perchlorates, where our DFT code's match a calculation with all the electrons."}, "notes": ["A Bader charge is not an oxidation state: in a salt it's usually smaller, and in an alloy it also counts how the atoms share the space.", "Our own script averages the atoms' charges, and gives any maximum of the density on a bond between two like atoms of a non-metal or metalloid to those atoms.", "Electrons between the atoms, as in an electride, count as an atom's unless the density has a maximum there.", "The remaining notes are on the crystal's structure and ground state.", "r²SCAN puts the magnetic metals Cr, Fe and Co too low in energy beside many of their compounds, so one that has been made can seem unstable, most of all where that element is among its competing phases.", "r²SCAN can give a metal moments that are too large, or that the real one lacks, and can choose the wrong order."], "caution": "The crystal's structure or ground state is in some doubt; see the notes after the results.", "values": {"mean_charges_e": {"Fe": -0.34, "V": 0.85, "Ga": -0.18}, "mean_basin_volumes_Å3": {"Fe": 12.7, "V": 10.2, "Ga": 13.1}}, "structure": {"cell": {"a": 5.794}, "sites": [["Fe", "8c", 0.25, 0.25, 0.25], ["V", "4a", 0, 0, 0], ["Ga", "4b", 0.5, 0.5, 0.5]], "relaxed_in": "r²SCAN", "starting_structure": "a calculated one from the Materials Project"}, "ground_state": {"method": "r²SCAN", "program": "our DFT code", "energy_above_hull_meV_per_atom": 18, "magnetic_order": "antiferromagnetic"}, "notes_on_the_results": {"notes": ["The remaining notes are on the crystal's structure and ground state.", "In its magnetic order, a distortion strains the crystal by up to 0.8%, which is averaged out in the structure that is given."]}, "run_times": {"this_property": ["Our DFT code, r²SCAN single point with Bader charges (8 atoms, 864 k-points, spin-polarised): 60 s on 4 vCPUs (AMD EPYC)."]}}